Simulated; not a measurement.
{"formula": "Hg2VO3(PO4)", "space_group": "Cm", "property": "effective masses", "method": {"name": "r²SCAN without spin–orbit coupling or phonons, as the bare bands' conductivity masses, averaged over each edge's carriers at 300 K", "program": "The DFT code and BoltzTraP2 26.3.1", "known_error": "In our tests against HSE06 with spin–orbit coupling, r²SCAN's mean masses were 8% off for the electrons of 12 semiconductors and 13% off for the holes of nine, which were mostly too light."}, "notes": ["A carrier's mass is the harmonic mean over directions.", "The distance to the next band is the least at one k-point, among the states within 0.1 eV of the edge.", "Spin–orbit coupling on its heavy atoms can change the masses markedly.", "Coordinates of k are in the reciprocal axes of the conventional cell.", "The remaining notes are on the crystal's structure and ground state.", "In our tests on thirteen oxides of pentavalent V, the gap in r²SCAN was from 13% narrower than the measured one to 30% wider, and more often wider."], "structure": {"cell": {"a": 7.193, "b": 9.083, "c": 4.808, "beta": 103.36}, "sites": [["Hg", "4b", 0, 0.1968, 0], ["V", "2a", 0.3021, 0, 0.5783], ["P", "2a", 0.7286, 0, 0.4043], ["O", "2a", 0.1397, 0, 0.2608], ["O", "2a", 0.5347, 0, 0.5029], ["O", "2a", 0.8912, 0, 0.6736], ["O", "4b", 0.2338, 0.3597, 0.2282], ["O", "4b", 0.2761, 0.152, 0.7671]], "relaxed_in": "r²SCAN", "starting_structure": "a calculated one from the Open Quantum Materials Database"}, "values": {"electron_mass_mₑ": 1.5, "electron_masses_by_direction_mₑ": {"along b": 1.2, "normal to the ab plane": 1.5, "along a": 2.1}, "electron_density_of_states_mass_mₑ": 1.5, "effective_density_of_conduction_states_at_300_K_per_cm3": 4.7e+19, "conduction_bottom_at": "Γ", "distance_to_the_next_conduction_band_eV": 0.04, "hole_mass_mₑ": 1.4, "hole_masses_by_direction_mₑ": {"at 24° from [101]": 0.83, "along b": 1.3, "along [10−1]": 6.8}, "hole_density_of_states_mass_mₑ": 1.9, "effective_density_of_valence_states_at_300_K_per_cm3": 6.8e+19, "valence_top_at": "zone-boundary point k = (0, 0, 0.5)", "distance_to_the_next_valence_band_eV": 0.56}, "ground_state": {"method": "r²SCAN", "program": "dft", "energy_above_hull_meV_per_atom": 13, "magnetic_order": "none"}, "run_times": {"this_property": ["r²SCAN single point with band energies (11 atoms, 60 k-points, bands at 116 k-points): 31 s on 4 vCPUs (Intel Xeon).", "r²SCAN single point with band energies, 4 runs (11 atoms, 60 k-points): from 15 s (bands at 258 k-points) to 29 s (bands at 320 k-points) on 16 vCPUs (Intel Xeon), summing to 82 s.", "BoltzTraP2, band interpolation and Boltzmann transport (11 atoms, 3 bands, 631 irreducible k-points): 7 s on 4 vCPUs (AMD EPYC).", "Together these used 24 vCPU-minutes."]}}